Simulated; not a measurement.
{"formula": "FePd14Au", "space_group": "Amm2", "property": "relaxed structure and formation energy", "method": {"name": "r²SCAN", "program": "dft", "known_error": "On magnetic metals in our tests, it missed measured formation enthalpies by 0.08 eV per atom and volumes by 2% on average. Its competing phases and elements may have used any of our builds. Put on one zero, their energies agreed within 0.13 meV per atom in nine of ten, but about one magnetic run in fifty ended in another state."}, "notes": ["A learned potential took the relaxation's first steps, and DFT finished it. No distortion of lower symmetry was looked for, except any that an order of spins or orbitals brings, so the crystal may be unstable against one.", "The values with spin–orbit coupling rest on a further run, with no atom moved and the spins started along c. All the others leave it out.", "The hull is built from a list of measured and predicted phases of these elements, in the same method. Most of those were relaxed by a learned potential and then loosely by DFT, which in a few left the potential's cell as it was.", "In our tests the cohesive energies of 22 transition metals missed by 0.4 eV per atom on average, and a compound carries its elements' errors in proportion.", "The states at the Fermi level are averaged over about 0.1 eV.", "A label such as Pd1 counts that element's sites, in the structure's order.", "The formation energy is relative to ferromagnetic bcc Fe, fcc Pd (ferromagnetic in r²SCAN, unlike the real metal; the moments lower that metal by about 10 meV per Pd atom) and fcc Au.", "Our list of phases has no other structure of this formula, so none was compared.", "r²SCAN puts the magnetic metals Cr, Fe and Co too low in energy beside many of their compounds, so one that has been made can seem unstable, most of all where that element is among its competing phases. In our tests, the formation energies of CoSb, Co₂P, Zr₂Co, HfCo₂, FeGe, FeSi and Cr₃Si lay about 0.1 to 0.2 eV per atom above measured ones, but those of Pt's alloys with Cr or Fe (CrPt₃, FePt, FePt₃ and Fe₃Pt) lay about as far below.", "r²SCAN can give a metal moments that are too large, or that the real one lacks, and can choose the wrong order."], "structure": {"cell": {"a": 9.057, "b": 5.536, "c": 9.573}, "sites": [["Fe", "2a", 0, 0, 0], ["Pd", "2b", 0.5, 0, 0.1665], ["Pd", "2b", 0.5, 0, 0.6667], ["Pd", "4c", 0.2447, 0, 0.8352], ["Pd", "4c", 0.2526, 0, 0.3327], ["Pd", "4d", 0, 0.2487, 0.2496], ["Pd", "4e", 0.5, 0.2491, 0.9168], ["Pd", "8f", 0.2464, 0.2462, 0.0827], ["Au", "2a", 0, 0, 0.4987]], "relaxed_in": "r²SCAN", "before_relaxation": {"source": "a calculated one from the Alexandria database", "space_group": "Amm2", "cell": {"a": 9.156, "b": 5.58, "c": 9.656}, "sites": [["Fe", "2a", 0, 0, 0], ["Pd", "2b", 0.5, 0, 0.1668], ["Pd", "2b", 0.5, 0, 0.6671], ["Pd", "4c", 0.245, 0, 0.8355], ["Pd", "4c", 0.2527, 0, 0.3331], ["Pd", "4d", 0, 0.2489, 0.2503], ["Pd", "4e", 0.5, 0.2492, 0.917], ["Pd", "8f", 0.2468, 0.2465, 0.0831], ["Au", "2a", 0, 0, 0.4994]]}}, "values": {"formation_energy_eV_per_atom": -0.037, "energy_above_hull_meV_per_atom": 35, "cohesive_energy_eV_per_atom": 4.13, "band_gap_eV": 0.0, "states_at_fermi_level_per_eV_per_atom": 1.02, "unenhanced_sommerfeld_coefficient_mJ_per_K2_per_mol_of_atoms": 2.4, "density_g_per_cm3": 12.06, "volume_Å3_per_atom": 15.0, "magnetic_order": "ferromagnetic", "kind_of_order_is_decided_in_this_method": true, "net_moment_μB_per_formula_unit": 8.33, "formation_energy_with_spin_orbit_eV_per_atom": -0.04, "band_gap_with_spin_orbit_eV": 0.0, "states_at_fermi_level_with_spin_orbit_per_eV_per_atom": 1.06, "dimensions_of_bonding": 3, "is_polar": true, "nearest_neighbours_Å": {"Fe–Pd": 2.72, "Pd–Pd": 2.73, "Pd–Au": 2.75}, "neighbours": {"Fe": "10 Pd at 2.72 to 2.77 Å and 2 Au at 2.77 Å [anticuboctahedron]", "Pd1, Pd2 and Pd6": "12 Pd at 2.75 to 2.82 Å [anticuboctahedron]", "Pd3": "1 Fe at 2.72 Å and 11 Pd at 2.73 to 2.82 Å [cuboctahedron]", "Pd4": "11 Pd at 2.75 to 2.79 Å and 1 Au at 2.79 Å [cuboctahedron]", "Pd5": "8 Pd at 2.74 to 2.79 Å, 2 Au at 2.75 and 2.78 Å and 2 Fe at 2.76 and 2.77 Å [anticuboctahedron]", "Pd7": "10 Pd at 2.73 to 2.81 Å, 1 Fe at 2.73 Å and 1 Au at 2.76 Å [cuboctahedron]", "Au": "10 Pd at 2.75 to 2.79 Å and 2 Fe at 2.77 Å [anticuboctahedron]"}, "lowest_mixture_of_other_formulas": [{"formula": "FePd8", "space_group": "I4/mmm", "share_of_atoms": 0.562, "formation_energy_eV_per_atom": -0.104, "structure_is_from": "OQMD"}, {"formula": "Pd3Au", "space_group": "Pm-3m", "share_of_atoms": 0.25, "formation_energy_eV_per_atom": -0.055, "structure_is_from": "the Materials Project"}, {"formula": "Pd", "share_of_atoms": 0.188}], "energy_above_that_mixture_meV_per_atom": 35}, "run_times": {"relaxation_and_ground_state": ["The learned potential PET-OMat, first guess at the structure, which DFT may not use (16 atoms): 9 s on 4 vCPUs (AMD EPYC).", "r²SCAN single point, 2 runs (16 atoms): 48 s (48 k-points, spin-polarised) and 73 s (180 k-points, light settings) on 4 vCPUs (Intel Xeon).", "r²SCAN single point, 11 runs (spin-polarised): from 39 s (16 atoms, 192 k-points, light settings) to 5.4 min (32 atoms, 384 k-points) on 16 vCPUs (Intel Xeon), summing to 25 min.", "r²SCAN relaxation, 2 runs (spin-polarised, 4 steps): 76 s (16 atoms, 180 k-points) and 79 s (32 atoms, 80 k-points) on 16 vCPUs.", "r²SCAN single point with band energies (16 atoms, 1,008 k-points, bands at 188 k-points, spin-polarised): 4.6 min on 16 vCPUs (Intel Xeon).", "r²SCAN single point with density of states (16 atoms, 108 k-points, 864-point k-mesh for the density of states, spin-polarised): 87 s on 16 vCPUs (Intel Xeon).", "r²SCAN+SOC single point with density of states (16 atoms, 108 k-points, 864-point k-mesh for the density of states): 3.8 min on 16 vCPUs (Intel Xeon).", "Together these used 10 vCPU-hours."]}}